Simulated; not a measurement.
{"formula": "HgS", "space_group": "Pm-3n", "property": "refractive index and optical absorption", "method": {"name": "r²SCAN+rVV10 by independent particles, moved to HSE06's gap, without excitons, local fields, phonons or spin–orbit coupling", "program": "dft"}, "caution": "Some of these results are doubtful; see the notes after them.", "structure": {"cell": {"a": 7.26}, "sites": [["Hg", "6c", 0.25, 0, 0.5], ["S", "6d", 0.25, 0.5, 0]], "relaxed_in": "r²SCAN+rVV10", "starting_structure": "a calculated one from the Alexandria database"}, "values": {"refractive_index_at_589_nm": null, "onset_of_direct_absorption_at_1_per_μm_eV": null}, "ground_state": {"method": "r²SCAN+rVV10", "program": "dft", "energy_above_hull_meV_per_atom": 168, "magnetic_order": "none"}, "notes_on_the_results": {"notes": ["The unshifted direct gap is under 0.15 eV. The dipoles grow as one over that gap, and a shift doesn't shrink them, so the absorption near the edge can be far too high. So none of the figures in these notes is given as a value.", "Optical spectrum by independent particles, in the DFT code with r²SCAN+rVV10, without excitons, local fields, phonons or spin–orbit coupling. Every transition is moved up by 0.60 eV, which makes the least direct gap 0.68 eV, as in HSE06. That is also its band gap.", "The transition across r²SCAN+rVV10's least direct gap, at Γ, is allowed: its Kane energy 2|p|²/m is 8.27 eV, as a mean over polarisations. That is summed over the 3 transitions within about 0.03 eV of the lowest.", "Averaged over polarisations, absorption reaches 1 per μm (10⁴ cm⁻¹) at 0.69 eV, which is 0.01 eV above the band gap of 0.68 eV, and 10 per μm at 1.86 eV. At 589 nm (2.10 eV) it is 12 per μm.", "Up to 8 eV, the mean ε₂, smoothed by 0.1 eV, has 5 peaks, of which the lowest in energy and the most prominent are 4.3 at 3.0 eV, 7.4 at 4.8 eV, 6.6 at 5.5 eV and 5.3 at 6.7 eV.", "With the ions held, the mean permittivity is 7.67 in the static limit, for a long-wave index of 2.77. At 589 nm the refractive index is 2.57. That photon's energy lies above the direct gap, so the index there is the real part of a complex one, and can change fast with the wavelength. The index doesn't rise from 656 nm to 486, where it is 2.59 and 2.58, so it has no Abbe number.", "Sunlight (AM1.5G) offers 61.1 mA/cm² above the band gap of 0.68 eV, of which a film 500 nm thick on a mirror, with no reflection at its front, absorbs 60.3. With only the radiative loss of a perfect absorber with that gap, the film's efficiency would be 22.5%.", "The shift exceeds the gap that it corrects, so the strength of the absorption near the edge is uncertain.", "The remaining notes are on the crystal's structure and ground state.", "The crystal lies 168 meV per atom above another structure of this formula, a measured one (COD 9012082) in space group P3_221.", "In r²SCAN+rVV10, a gap as narrow as this crystal's is often half the real one, or less."], "on_the_method": {"known_error": "Our tests don't cover a spectrum that fails its checks."}}, "run_times": {"this_property": ["HSE06 single point with band energies, 2 runs (12 atoms, 54 k-points, bands at 2 k-points): 31 to 41 s each on 16 vCPUs (AMD EPYC).", "r²SCAN+rVV10 single point with independent-particle optics (12 atoms, 256 k-points, 145 bands, k·p interpolation between the k-points): 55 s on 4 vCPUs (AMD EPYC).", "r²SCAN+rVV10 single point with independent-particle optics (12 atoms, 256 k-points, 1 k-point for the optics, 17 empty bands): 24 s on 4 vCPUs (AMD EPYC).", "Together these used 24 vCPU-minutes."]}}